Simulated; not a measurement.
{"formula": "Hf(SO4)2·4H2O", "space_group": "Fddd", "property": "phonon spectrum", "method": {"name": "harmonic phonons by finite displacements in r²SCAN+rVV10", "program": "The DFT code for the forces and phonopy 4.13 for the interpolation, with our own scripts for the force constants and sums", "known_error": "In our tests of r²SCAN on insulators without moments, the highest optical frequency at Γ, without any longitudinal shift, was typically 1.3% from the measured one (91 crystals) and the entropy at 298 K 1.2% (62), with nine in ten within about 6 and 4%, but one soft polar mode was 30% too low."}, "notes": ["The force constants are from frozen waves at 5 distinct wavevectors, on a superlattice that is at least 10 Å across.", "The LO–TO splitting is from Born charges and ε∞ found by perturbation theory with r²SCAN.", "The sums over the modes are given whether or not the crystal survives to each temperature, and leave out anharmonicity and thermal expansion.", "An instability between the calculated wavevectors could be missed, as could a weak one to a uniform strain.", "The Debye temperature is that of a Debye spectrum with the same mean frequency, and can lie far from the usual one, which rests on the sound waves.", "Wavevectors q are in the reciprocal axes of the conventional cell. After ≡ comes the shortest equivalent one.", "The values leave out spin–orbit coupling.", "The remaining notes are on the crystal's structure and ground state.", "The gap in r²SCAN+rVV10 is typically 20 to 30% too narrow, by our tests."], "caution": "Some of these results are doubtful; see the notes after them.", "values": {"has_imaginary_modes": null, "highest_frequency_cm-1": 3469, "optical_frequencies_at_gamma_cm-1": [21, 39, 61, 68, 85, 91, 114, 115, 121, 123, 127, 127, 141, 143, 145, 161, 165, 175, 177, 182, 183, 186, 196, 202, 203, 204, 209, 212, 226, 232, 238, 246, 249, 257, 275, 319, 321, 326, 327, 332, 332, 343, 359, 422, 425, 439, 441, 449, 451, 451, 455, 459, 460, 460, 464, 489, 491, 494, 511, 523, 531, 532, 538, 584, 588, 588, 591, 591, 597, 597, 599, 608, 612, 652, 655, 656, 657, 660, 665, 668, 677, 679, 685, 709, 715, 717, 722, 737, 744, 750, 757, 813, 819, 861, 868, 1033, 1034, 1041, 1042, 1051, 1054, 1099, 1100, 1106, 1134, 1142, 1142, 1150, 1151, 1162, 1182, 1646, 1646, 1664, 1665, 1668, 1668, 1677, 1697, 3250, 3250, 3255, 3255, 3264, 3264, 3289, 3405, 3410, 3411, 3420, 3420, 3437, 3442, 3454, 3464], "frequencies_at_zone_boundary_cm-1": {"q = (1, 0, 0) ≡ (0, 1, 1)": [14, 14, 83, 83, 92, 92, 94, 94, 109, 109, 120, 120, 123, 123, 141, 141, 149, 149, 162, 162, 172, 172, 180, 180, 186, 186, 207, 207, 218, 218, 232, 232, 249, 249, 253, 253, 283, 283, 300, 300, 302, 302, 331, 331, 352, 352, 416, 416, 430, 430, 446, 446, 447, 447, 461, 461, 462, 462, 493, 493, 494, 494, 546, 546, 560, 560, 589, 589, 598, 598, 605, 605, 611, 611, 631, 631, 639, 639, 640, 640, 640, 640, 664, 664, 679, 679, 710, 710, 710, 710, 752, 752, 755, 755, 836, 836, 837, 837, 1031, 1031, 1040, 1040, 1064, 1064, 1113, 1113, 1127, 1127, 1142, 1142, 1150, 1150, 1216, 1216, 1662, 1662, 1667, 1667, 1668, 1668, 1675, 1675, 3253, 3253, 3256, 3256, 3282, 3282, 3288, 3288, 3424, 3424, 3442, 3442, 3449, 3449, 3459, 3459], "q = (0, 0, 1)": [15, 15, 30, 30, 65, 65, 79, 79, 91, 91, 108, 108, 128, 128, 136, 136, 157, 157, 161, 161, 171, 171, 181, 181, 201, 201, 203, 203, 211, 211, 218, 218, 240, 240, 250, 250, 268, 268, 318, 318, 333, 333, 340, 340, 344, 344, 424, 424, 445, 445, 449, 449, 449, 449, 459, 459, 464, 464, 488, 488, 505, 505, 525, 525, 537, 537, 588, 588, 588, 588, 591, 591, 605, 605, 608, 608, 655, 655, 657, 657, 664, 664, 671, 671, 684, 684, 711, 711, 722, 722, 740, 740, 754, 754, 818, 818, 864, 864, 1033, 1033, 1042, 1042, 1052, 1052, 1102, 1102, 1138, 1138, 1150, 1150, 1151, 1151, 1188, 1188, 1646, 1646, 1664, 1664, 1668, 1668, 1696, 1696, 3250, 3250, 3255, 3255, 3264, 3264, 3403, 3403, 3411, 3411, 3420, 3420, 3439, 3439, 3463, 3463], "q = (0, 1, 0)": [18, 18, 83, 83, 99, 99, 101, 101, 102, 102, 125, 125, 127, 127, 128, 128, 146, 146, 162, 162, 172, 172, 184, 184, 186, 186, 207, 207, 218, 218, 235, 235, 246, 246, 254, 254, 270, 270, 298, 298, 311, 311, 332, 332, 352, 352, 415, 415, 435, 435, 443, 443, 446, 446, 460, 460, 462, 462, 491, 491, 497, 497, 547, 547, 560, 560, 589, 589, 601, 601, 602, 602, 612, 612, 628, 628, 639, 639, 640, 640, 641, 641, 663, 663, 683, 683, 706, 706, 712, 712, 751, 751, 755, 755, 835, 835, 837, 837, 1031, 1031, 1040, 1040, 1064, 1064, 1124, 1124, 1124, 1124, 1138, 1138, 1147, 1147, 1216, 1216, 1663, 1663, 1664, 1664, 1671, 1671, 1675, 1675, 3254, 3254, 3257, 3257, 3274, 3274, 3293, 3293, 3424, 3424, 3443, 3443, 3448, 3448, 3460, 3460], "q = (1/2, 1/2, 1/2)": [56, 63, 64, 69, 77, 79, 104, 105, 112, 116, 123, 129, 131, 136, 141, 146, 154, 155, 163, 170, 170, 173, 176, 184, 185, 187, 201, 203, 210, 211, 227, 231, 231, 237, 238, 248, 250, 267, 304, 312, 327, 331, 332, 334, 348, 353, 425, 425, 429, 442, 444, 445, 447, 455, 465, 468, 470, 471, 487, 494, 495, 496, 565, 566, 566, 572, 582, 584, 588, 591, 595, 597, 610, 613, 616, 628, 628, 634, 639, 653, 657, 665, 673, 675, 694, 699, 708, 717, 722, 742, 772, 782, 784, 788, 788, 813, 814, 832, 1035, 1035, 1036, 1036, 1072, 1079, 1092, 1093, 1108, 1122, 1142, 1154, 1157, 1175, 1176, 1214, 1656, 1660, 1660, 1661, 1664, 1674, 1677, 1685, 3252, 3262, 3265, 3267, 3269, 3270, 3274, 3283, 3422, 3422, 3424, 3430, 3432, 3444, 3465, 3465]}, "dispersion_cm-1": {"(ζ, 0, 0)": {"ζ = 0": [0, 0, 0, 21, 39, 61, 68, 85, 101, 114, 115, 121, 123, 127, 127, 141, 143, "…", 3437, 3443, 3453, 3454, 3464], "ζ = 1/2*": [65, 67, 69, 69, 92, 95, 97, 101, 103, 112, 114, 124, 125, 138, 142, "…", 3427, 3439, 3448, 3459, 3463], "ζ = 1": [14, 14, 83, 83, 93, 93, 94, 94, 109, 109, 120, 120, 123, 123, 141, 141, 149, 149, 162, 162, 172, 172, 180, 180, 186, 186, 207, 207, 218, 218, "…", 3288, 3288, 3424, 3424, 3442, 3442, 3449, 3449, 3459, 3459]}, "(0, ζ, 0)": {"ζ = 0": [0, 0, 0, 21, 39, 61, 68, 85, 91, 114, 115, 121, 123, 127, 127, 141, 143, "…", 3437, 3443, 3453, 3456, 3464], "ζ = 1/2*": [25, 40, 49, 79, 82, 93, 96, 98, 100, 105, 108, 114, 119, 121, 127, "…", 3439, 3443, 3453, 3457, 3464], "ζ = 1": [18, 18, 83, 83, 99, 99, 101, 101, 102, 102, 125, 125, 127, 127, 128, 128, 146, 146, 162, 162, 173, 173, 184, 184, 186, 186, 207, 207, 218, 218, "…", 3293, 3293, 3424, 3424, 3443, 3443, 3448, 3448, 3460, 3460]}, "(0, 0, ζ)": {"ζ = 0": [0, 0, 0, 21, 39, 61, 68, 85, 91, 114, 115, 121, 123, 127, 127, 141, 143, "…", 3420, 3437, 3443, 3461, 3464], "ζ = 1/2*": [8, 17, 19, 37, 42, 62, 67, 87, 91, 106, 111, 112, 126, 127, 129, "…", 3420, 3420, 3438, 3442, 3462, 3464], "ζ = 1": [15, 15, 30, 30, 65, 65, 79, 79, 91, 91, 108, 108, 128, 128, 136, 136, 157, 157, 161, 161, 171, 171, 181, 181, 201, 201, 203, 203, 211, 211, "…", 3403, 3403, 3411, 3411, 3420, 3420, 3439, 3439, 3463, 3463]}}, "density_of_states": {"bin_width_cm-1": 200, "percent_of_modes": [19, 14, 18, 17, 3, 11, 1, 0, 6, 0, 0, 0, 0, 0, 0, 0, 6, 6]}, "mean_frequency_cm-1": 905, "mean_frequency_by_element_cm-1": {"Hf": 151, "H": 1658, "S": 693, "O": 501}, "debye_temperature_of_the_mean_frequency_K": 1736, "widest_gap_cm-1": 1553, "branch_groups": [{"branches": 46, "range_cm-1": [0, 363], "kinetic_energy_percent": {"O": 76, "Hf": 12}}, {"branches": 16, "range_cm-1": [415, 512], "kinetic_energy_percent": {"O": 89}}, {"branches": 36, "range_cm-1": [523, 868], "kinetic_energy_percent": {"H": 62, "O": 29}}, {"branches": 4, "range_cm-1": [1031, 1042], "kinetic_energy_percent": {"O": 99}}, {"branches": 12, "range_cm-1": [1051, 1224], "kinetic_energy_percent": {"O": 56, "S": 42}}, {"branches": 8, "range_cm-1": [1646, 1697], "kinetic_energy_percent": {"H": 92}}, {"branches": 16, "range_cm-1": [3250, 3469], "kinetic_energy_percent": {"H": 94}}], "zero_point_energy_meV_per_atom": 168.3, "vibrational_free_energy_meV_per_atom": {"50 K": 168, "100 K": 167, "200 K": 161, "298 K": 150, "600 K": 92, "1000 K": -29}, "vibrational_entropy_J_per_K_mol_atoms": {"50 K": 1.0, "100 K": 3.4, "200 K": 8.4, "298 K": 12.9, "600 K": 23.9, "1000 K": 33.9}, "isochoric_heat_capacity_J_per_K_mol_atoms": {"50 K": 2.0, "100 K": 5.0, "200 K": 9.6, "298 K": 13.0, "600 K": 18.2, "1000 K": 20.9}, "isochoric_specific_heat_at_298_K_J_per_g_K": 0.675, "mean_on_site_force_constant_N_per_m": {"Hf": 395, "H": 249, "S": 1250, "O": 448}, "rms_displacement_along_one_axis_at_298_K_Å": null, "rms_displacement_along_one_axis_at_0_K_Å": null, "rms_displacement_by_axis_at_298_K_Å": null}, "structure": {"origin_choice": 2, "cell": {"a": 5.398, "b": 11.646, "c": 25.744}, "sites": [["Hf", "8a", 0.125, 0.125, 0.125], ["H", "32h", 0.0644, 0.2465, 0.9418], ["H", "32h", 0.1168, 0.3562, 0.2751], ["S", "16g", 0.125, 0.125, 0.4315], ["O", "32h", 0.0949, 0.3195, 0.3094], ["O", "32h", 0.0956, 0.0235, 0.8528], ["O", "32h", 0.0967, 0.3564, 0.7135]], "relaxed_in": "r²SCAN+rVV10", "starting_structure": "a measured one from the Crystallography Open Database"}, "ground_state": {"method": "r²SCAN+rVV10", "program": "dft", "energy_above_hull_meV_per_atom": 0, "magnetic_order": "none"}, "notes_on_the_results": {"notes": ["No mode is imaginary at the wavevectors that were calculated. Between them the interpolation dips to 24i cm⁻¹ in a few modes, which is probably its own error. Calculated directly at q = (1/5, 1, 1), where it gave 21i, the lowest mode is 8 cm⁻¹. The interpolation dips at q = (0, 1/4, 0) too, where there is no direct result.", "The mode of 14 cm⁻¹ at the zone-boundary point q = (1, 0, 0) ≡ (0, 1, 1) is within the calculation's noise of zero, and so might be imaginary.", "The optical frequencies at Γ are without the shift of the longitudinal modes, which takes none above the highest.", "The zone's boundary is listed only where a wave doubles the cell. The softest mode there has 65% of its kinetic energy on O and 25% on Hf. O moves furthest.", "The displacements are unsettled and may be far off, and the sums at 50 to 200 K are less sure than the rest, since they rest on the longest waves, which the interpolation makes too soft.", "The dispersion's lines are in the reciprocal axes of the conventional cell, and run from Γ up to the wave that doubles the primitive cell. A point with * is interpolated, which is least sure for the lowest branches, and can make a real mode imaginary. At ζ = 0 the longitudinal modes have their shift for that direction. Here the interpolation may well make the lowest modes too soft. Only the lowest and the highest modes are listed, and … stands for the rest."]}, "run_times": {"this_property": ["r²SCAN+rVV10 single point, 179 runs: from 12 s (46 atoms, 45 k-points) to 84 s (230 atoms, 9 k-points) on 16 vCPUs (AMD EPYC), summing to 88 min.", "r²SCAN DFPT permittivity and Born charges with their ground state (46 atoms, 30 k-points, further k-points of its own for the field's response): 21 s on 16 vCPUs (AMD EPYC).", "phonopy, phonon spectrum and thermal properties from given force constants (46 atoms): 33 s on 4 vCPUs (AMD EPYC).", "phonopy, phonon density of states from given force constants (46 atoms): 15 s on 4 vCPUs (AMD EPYC).", "phonopy, phonon dispersion from given force constants (46 atoms): 3 s on 4 vCPUs (AMD EPYC).", "Together these used 24 vCPU-hours."]}}